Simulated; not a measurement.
{"formula": "Y2Cu5Al5", "space_group": "Pmmm", "property": "optical response and colour of a metal", "method": {"name": "r²SCAN", "program": "dft", "known_error": "In our tests on 21 metals, its reflectance near 633 nm missed the measured one by 4 percentage points in the median, but by 19 to 28 in copper, TiN and AuAl₂, and in an earlier test by 38 in VN."}, "notes": ["The spectrum is that of independent particles, without local fields or spin–orbit coupling. The free electrons' damping isn't calculated, but taken as 0.1 eV. The transitions between bands are smeared by 0.1 eV, and their lifetimes, which would smooth peaks and dips, are left out.", "A reflectance is a flat surface's at normal incidence, and the colour is that of its mirror reflection in daylight. They and ε are means over polarisations. The film is free-standing and has that mean ε, and the sunlight is AM1.5G. The sphere is far smaller than the wavelength, and a value for a range is a mean over photon energy.", "r²SCAN puts the filled d bands of Cu too high, so any transitions from them begin too low, in a true metal by some tenths of an eV.", "The lowest plasmon is taken as the first energy at which ε₁ rises through zero with an ε₂ under 2, or under 5 if that zero is sharp. The strongest peak of energy loss can lie far higher. Over 8 eV ε₁ often grazes zero, so the plasmon can be many eV wide, and another zero could have counted. Its energy hasn't been tested against measurement."], "values": {"unscreened_plasma_energy_of_free_electrons_eV": 4.93, "least_unscreened_plasma_energy_over_polarisations_eV": 4.72, "polarisation_of_plasmon_and_onset": "none, as they are those of the mean ε", "lowest_plasmon_eV": 15.02, "interband_onset_eV": null, "reflectance_percent": {"450 nm": 54, "550 nm": 54, "633 nm": 53, "650 nm": 53}, "permittivity_at_633_nm": {"ε1": 3.0, "ε2": 21}, "interband_ε2": {"0.5 eV": 36, "0.75 eV": 18, "1 eV": 15, "1.25 eV": 16, "1.5 eV": 19, "2 eV": 21, "3 eV": 18, "5 eV": 8.0}, "colour_CIELAB": {"L*": 78, "a*": 0, "b*": -1, "C*": 1}, "sunlight_absorbed_by_an_opaque_piece_percent": 42, "daylight_through_a_10_nm_film_percent": 21, "width_of_hyperbolic_range_eV": 0.0, "absorption_of_a_small_sphere_in_water_um2_per_um3": {"400 to 700 nm": 13, "700 to 1350 nm": 6.8}, "mean_interband_ε2_from_800_to_2500_nm": 19}, "structure": {"cell": {"a": 4.069, "b": 5.271, "c": 8.977}, "sites": [["Y", "1a", 0, 0, 0], ["Y", "1g", 0, 0.5, 0.5], ["Cu", "1d", 0.5, 0, 0.5], ["Cu", "2q", 0, 0, 0.3373], ["Cu", "2r", 0, 0.5, 0.1674], ["Al", "1f", 0.5, 0.5, 0], ["Al", "4v", 0.5, 0.249, 0.2607]], "relaxed_in": "r²SCAN", "starting_structure": "a calculated one from the Alexandria database"}, "ground_state": {"method": "r²SCAN", "program": "dft", "energy_above_hull_meV_per_atom": 0, "magnetic_order": "none"}, "notes_on_the_results": {"notes": ["The free electrons' plasma energy is 4.93 eV (5.2 along a, 4.7 along b and 4.9 along c). The mean ε₁ first rises through zero at 1.26 eV, but with an ε₂ of 17 that is too damped to count as a plasmon. The lowest zero that is sharp, or has little loss, is the plasmon at 15.02 eV.", "Up to 8 eV, the mean ε₂ of the transitions between bands has a local peak of 21 at 1.9 eV. It is already over 1 at 0.3 eV, the lowest energy that is looked at, so no onset is given. A clear window, in which it stays under 1 just above the plasmon, is looked for only where the plasmon lies under 5 eV.", "At 633 nm, depending on the polarisation, it reflects 50% along a, 55% along b and 52% along c, a contrast of 5 points.", "The absorption of a small sphere of it in water has no strong, clear peak between 0.5 and 5 eV, but rises to 67 μm² per μm³ by 5 eV. The sphere's plasmon needs ε₁ near −3.5 and a small ε₂.", "From 2.08 eV to 3.00 eV, ε₁ is negative for one polarisation and positive for another, and that is the widest of several such stretches. But to count as hyperbolic it has to be larger in size than ε₂ in both, and no such range is 0.05 eV wide. Within that stretch it comes nearest at 2.53 eV, where ε is 2.9 + 20i along a, −2.7 + 20i along b and −1.9 + 20i along c."]}, "run_times": {"this_property": ["r²SCAN single point with independent-particle optics (12 atoms, 288 k-points, 68 empty bands, k·p interpolation between the k-points): 59 min on 4 vCPUs (AMD EPYC)."]}}